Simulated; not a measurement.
{"formula": "NaTlSe", "space_group": "Pnma", "property": "effective masses", "method": {"name": "r²SCAN+rVV10 without spin–orbit coupling or phonons, as the bare bands' conductivity masses, averaged over each edge's carriers at 300 K", "program": "The DFT code and BoltzTraP2 26.3.1", "known_error": "Without spin–orbit coupling, masses in compounds of Tl, Pb, Bi, Po or At can be far off, and in our tests on two lead chalcogenides were about four times the measured ones or more."}, "notes": ["A carrier's mass is the harmonic mean over directions.", "The distance to the next band is the least at one k-point, among the states within 0.1 eV of the edge.", "Spin–orbit coupling on its heavy atoms can change the masses markedly.", "Coordinates of k are in the reciprocal axes of the conventional cell.", "The remaining notes are on the crystal's structure and ground state.", "The gap in r²SCAN+rVV10 is typically 20 to 30% too narrow, by our tests.", "With spin–orbit coupling a gap in r²SCAN+rVV10 is usually too narrow, so it needn't be nearer the real one than the gap without."], "structure": {"cell": {"a": 9.653, "b": 4.617, "c": 7.495}, "sites": [["Na", "4c", 0.1205, 0.25, 0.1004], ["Tl", "4c", 0.0786, 0.25, 0.6359], ["Se", "4c", 0.3176, 0.25, 0.3805]], "relaxed_in": "r²SCAN+rVV10", "starting_structure": "a calculated one from the Alexandria database"}, "values": {"electron_mass_mₑ": 0.43, "electron_masses_by_direction_mₑ": {"along c": 0.32, "along a": 0.46, "along b": 0.6}, "electron_density_of_states_mass_mₑ": 1.2, "effective_density_of_conduction_states_at_300_K_per_cm3": 3.5e+19, "conduction_bottom_at": "near k = (0, 0.45, 0.29)", "distance_to_the_next_conduction_band_eV": 0.0, "hole_mass_mₑ": 0.62, "hole_masses_by_direction_mₑ": {"along b": 0.38, "along c": 0.88, "along a": 0.94}, "hole_density_of_states_mass_mₑ": 1.0, "effective_density_of_valence_states_at_300_K_per_cm3": 2.6e+19, "valence_top_at": "near k = (0, 0.2, 0)", "distance_to_the_next_valence_band_eV": 0.42}, "ground_state": {"method": "r²SCAN+rVV10", "program": "dft", "energy_above_hull_meV_per_atom": 8, "magnetic_order": "none"}, "run_times": {"this_property": ["r²SCAN+rVV10 single point with band energies, 6 runs (12 atoms, 45 k-points): from 10 s (bands at 214 k-points) to 55 s (bands at 320 k-points) on 16 vCPUs, summing to 2.2 min.", "r²SCAN+rVV10 single point with band energies (12 atoms, 45 k-points, bands at 2 k-points): 14 s on 4 vCPUs (Intel Xeon).", "BoltzTraP2, band interpolation and Boltzmann transport (12 atoms, 6 bands, 706 irreducible k-points): 13 s on 4 vCPUs (AMD EPYC).", "Together these used 37 vCPU-minutes."]}}